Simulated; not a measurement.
{"property": "energy of a planar fault", "host": "CdSe", "host_structure": "wurtzite", "fault": "extrinsic stacking fault on (0 0 0 1)", "series": ["The extrinsic stacking fault on (0 0 0 1) in wurtzite crystals", "Planar faults in wurtzite CdSe"], "definition": "The energy is the excess over the perfect crystal, for each unit of the fault's area. A negative energy means that the faulted crystal lies below the perfect one.", "method": "r²SCAN, with plane waves and PAW, in a periodic cell of 30 atoms with no vacuum, and one fault in its 53 Å. The stacking defines the structure, so none was searched for. The atoms and the cell relaxed along the normal, keeping the threefold symmetry. The plane waves faded out smoothly about a cutoff of 450 eV, with Gaussian smearing of 0.01 eV, and energies are taken to zero width. It was relaxed on 6×6×1 k-points, and its energy is on 11×11×1. The DFT code's search for lower electronic states ran on each final structure, and included magnetic ones. HSE06, PBEsol and LDA repeated it as single points on r²SCAN's structures, at 300, 300 and 300 eV. The structures were scaled by 0.992 for PBEsol and 0.980 for LDA, which brings the pure host to that functional's own volume. HSE06 took the coarser mesh, and its energies add r²SCAN's change from that to the finer one. TASK gave band edges alone. There is no spin–orbit coupling, and no vibration or temperature. Neighbours are listed out to 3.24 Å, or to 1.22 times the nearest one's distance if that is more.", "known_errors": "Against measured intrinsic, I2 and single Shockley faults in 20 semiconductors, the median error was 10% (6 mJ/m²) in r²SCAN, 11% in HSE06, 18% in PBEsol and 29% in LDA. r²SCAN missed by a factor of 1.7 to 4.6 in ZnO, where it was low, and in GaN, InN, BeO, ZnS and ZnSe, where it was high. Other stackings' energies weren't checked. Cells half as long again moved 14 faults' energies by 1.2 mJ/m² (0.5%) on average, and at most by 9 (2.5%).", "fault_energy_mJ_per_m2": {"r2SCAN": 1.9, "HSE06": 1.5, "PBEsol": -4.7, "LDA": -9.2}, "agreement": "A method is within 2 of zero, so the sign is unsure. They span 11.1, or 257% of their mean size.", "band_edges": {"about": "These are one-electron levels of the repeated cell, with no exciton. Each shift is from the perfect crystal's edge, aligned by the atoms' potentials midway between faults, and a narrowing over the gap means that the bands overlap. r²SCAN looked for the edges at the crystal's valleys and along lines of the plane's zone, and the other functionals took its best k-points, which are in the cell's first two reciprocal vectors. A share is a level's within 10 Å of a fault's middle, where 40% of the atoms lie. A level that the fault binds weakly or repels depends on the faults' spacing, and on the field that their steps of potential leave between them. A shift away from the gap comes from the repetition, and a lone fault has none. Against 12 measured falls of an exciton's energy at stacking faults, HSE06's narrowing had a median error of 23% (0.03 eV). It was within 15% for six of seven faults in 4H-SiC and 78% too large for the (4,1) fault, and 31 to 52% too small in GaN, ZnO and GaAs. Other boundaries' levels weren't checked. Cells half as long again moved five narrowings by 0.02 eV (14%) on average, and more than doubled 3C-SiC's, which is polar.", "HSE06": {"perfect_gap_eV": 1.547, "narrowing_eV": 0.023, "last_filled_level": {"shift_eV": 0.006, "share_near_a_fault": 0.4, "k_in_the_plane": [0.0, 0.0]}, "first_empty_level": {"shift_eV": -0.017, "share_near_a_fault": 0.45, "k_in_the_plane": [0.0, 0.0]}}, "r2SCAN": {"perfect_gap_eV": 1.111, "narrowing_eV": 0.024, "last_filled_level": {"shift_eV": 0.006, "share_near_a_fault": 0.4, "k_in_the_plane": [0.0, 0.0]}, "first_empty_level": {"shift_eV": -0.018, "share_near_a_fault": 0.45, "k_in_the_plane": [0.0, 0.0]}}, "TASK": {"perfect_gap_eV": 2.112, "narrowing_eV": 0.035, "last_filled_level": {"shift_eV": 0.01, "share_near_a_fault": 0.43, "k_in_the_plane": [0.0, 0.0]}, "first_empty_level": {"shift_eV": -0.025, "share_near_a_fault": 0.49, "k_in_the_plane": [0.0, 0.0]}}, "agreement_on_the_narrowing": "The methods agree on the sign. They span 0.012, or 44% of their mean size."}, "rise_in_an_electron's_potential_energy_across_the_fault_towards_the_cation_face_eV": {"r2SCAN": -0.081, "HSE06": -0.085, "PBEsol": -0.066, "LDA": -0.057}, "at_the_fault_r2SCAN": {"energy_for_each_cell_of_the_plane_meV": 2.0, "area_of_that_cell_ang2": 16.31, "on_the_coarser_mesh_mJ_per_m2": 2.3, "expansion_along_the_normal_ang": 0.003, "before_relaxing_mJ_per_m2": 2.0, "layers_by_cubic_or_hexagonal_stacking": "hhhhhhccchhhhhh", "nearest_inequivalent_atoms": [{"element": "Cd", "height_ang": -4.87, "stacking": "cubic", "neighbours_ang": "4 Se at 2.656", "bader_charge_e": 0.82}, {"element": "Se", "height_ang": -2.21, "stacking": "cubic", "neighbours_ang": "4 Cd at 2.657", "bader_charge_e": -0.82}, {"element": "Cd", "height_ang": -1.33, "stacking": "cubic", "neighbours_ang": "4 Se at 2.657", "bader_charge_e": 0.82}, {"element": "Se", "height_ang": 1.33, "stacking": "cubic", "neighbours_ang": "4 Cd at 2.657", "bader_charge_e": -0.82}, {"element": "Cd", "height_ang": 2.21, "stacking": "cubic", "neighbours_ang": "4 Se at 2.657", "bader_charge_e": 0.82}, {"element": "Se", "height_ang": 4.87, "stacking": "cubic", "neighbours_ang": "4 Cd at 2.657", "bader_charge_e": -0.82}]}, "perfect_crystal_r2SCAN": {"space_group": "P6_3mc (186)", "unstrained_cell_to_which_the_indices_refer": {"a_ang": 4.34, "b_ang": 4.34, "c_ang": 7.078, "alpha": 90.0, "beta": 90.0, "gamma": 120.0}, "bulk_modulus_at_fixed_shape_and_sites_GPa": 51, "unstrained_gap_eV": 1.11, "atoms": [{"element": "Se", "neighbours_ang": "3 Cd at 2.655, 1 Cd at 2.661", "bader_charge_e": -0.83}, {"element": "Cd", "neighbours_ang": "3 Se at 2.655, 1 Se at 2.661", "bader_charge_e": 0.83}]}, "structure_r2SCAN": {"space_group": "P3m1 (156)", "cell_ang": [[4.34, 0.0, 0.0], [2.17, 3.758, 0.0], [0.0, 0.0, 53.089]], "atoms_ang": ["Cd 0.000 0.000 -0.001", "Se 0.000 0.000 2.659", "Cd 4.340 2.506 3.539", "Se 4.340 2.506 6.199", "Cd 0.000 0.000 7.078", "Se 0.000 0.000 9.738", "Cd 4.340 2.506 10.618", "Se 4.340 2.506 13.278", "Cd 0.000 0.000 14.157", "Se 0.000 0.000 16.817", "Cd 4.340 2.506 17.697", "Se 4.340 2.506 20.357", "Cd 0.000 0.000 21.234", "Se 0.000 0.000 23.892", "Cd 2.170 1.253 24.772", "Se 2.170 1.253 27.431", "Cd 4.340 2.506 28.311", "Se 4.340 2.506 30.969", "Cd 0.000 0.000 31.852", "Se 0.000 0.000 34.512", "Cd 4.340 2.506 35.391", "Se 4.340 2.506 38.051", "Cd 0.000 0.000 38.931", "Se 0.000 0.000 41.590", "Cd 4.340 2.506 42.470", "Se 4.340 2.506 45.130", "Cd 0.000 0.000 46.009", "Se 0.000 0.000 48.669", "Cd 4.340 2.506 49.549", "Se 4.340 2.506 52.209"]}, "run_times": ["r²SCAN relaxation of the perfect crystal, in the DFT code (4 atoms): 20 s on 8 vCPUs (AMD EPYC).", "r²SCAN relaxation of a fault, with single points of it and of the perfect crystal, in the DFT code (30 atoms): 158 s on 16 vCPUs (AMD EPYC).", "HSE06 single points on r²SCAN's structures, in the DFT code (32 atoms): 496 s on 16 vCPUs (AMD EPYC).", "PBEsol search for the perfect crystal's volume, in the DFT code (4 atoms): 10 s on 8 vCPUs (Intel Xeon).", "PBEsol single points on r²SCAN's structures, in the DFT code (32 atoms): 129 s on 16 vCPUs (Intel Xeon).", "LDA search for the perfect crystal's volume, in the DFT code (4 atoms): 13 s on 8 vCPUs (Intel Xeon).", "LDA single points on r²SCAN's structures, in the DFT code (32 atoms): 122 s on 16 vCPUs (Intel Xeon).", "TASK single points on r²SCAN's structures, in the DFT code (30 atoms): 195 s on 16 vCPUs (Intel Xeon 6975P-C)."]}